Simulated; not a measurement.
{"formula": "Ti2RhPd", "space_group": "P4/mmm", "property": "magnetic ordering temperature, exchange couplings and magnons", "method": {"name": "r²SCAN linear response, with a classical Monte Carlo", "program": "The DFT code and UppASD 6.0.2"}, "notes": ["The spins are turned slightly, with all the electrons free to relax, and the energy is mapped on E = −Σ J e·e over pairs of unit vectors, so a positive J favours parallel spins.", "The Curie–Weiss temperature is much rougher than an ordering temperature, and can have the wrong sign where couplings compete.", "A coupling's neighbours are the number of such pairs that an atom of its first site has, on average.", "The remaining notes are on the crystal's structure and ground state.", "r²SCAN can give a metal moments that are too large, or that the real one lacks, and can choose the wrong order."], "caution": "Some of these results are doubtful; see the notes after them.", "structure": {"cell": {"a": 2.872, "c": 7.332}, "sites": [["Ti", "2g", 0, 0, 0.238], ["Rh", "1c", 0.5, 0.5, 0], ["Pd", "1d", 0.5, 0.5, 0.5]], "relaxed_in": "r²SCAN", "starting_structure": "a calculated one from the Alexandria database"}, "values": {"neel_temperature_K": 138, "mean_field_temperature_K": 248, "curie_weiss_temperature_K": 157, "model_keeps_the_order": true, "magnon_bandwidth_meV": 481, "fastest_magnon_speed_km_per_s": 22, "slowest_magnon_speed_km_per_s": 17, "mean_spins_with_what_they_induce_μB": {"Ti": 0.57}, "chief_couplings": [{"pair": "Ti–Ti", "distance_Å": 2.87, "neighbours": 4, "spins": "parallel", "J_meV": 18.0}, {"pair": "Ti–Ti", "distance_Å": 3.49, "neighbours": 1, "spins": "opposed", "J_meV": -4.2}, {"pair": "Ti–Ti", "distance_Å": 3.84, "neighbours": 1, "spins": "opposed", "J_meV": -2.1}, {"pair": "Ti–Ti", "distance_Å": 4.06, "neighbours": 4, "spins": "parallel", "J_meV": -1.8}, {"pair": "Ti–Ti", "distance_Å": 4.52, "neighbours": 4, "spins": "opposed", "J_meV": 1.3}, {"pair": "Ti–Ti", "distance_Å": 5.36, "neighbours": 4, "spins": "opposed", "J_meV": -1.1}, {"pair": "Ti–Ti", "distance_Å": 6.42, "neighbours": 8, "spins": "parallel", "J_meV": -1.0}]}, "ground_state": {"method": "r²SCAN", "program": "dft", "energy_above_hull_meV_per_atom": 30, "magnetic_order": "antiferromagnetic"}, "notes_on_the_results": {"notes": ["In this calculation it is a metal.", "All of one atom's couplings add up to: Ti +64.0 meV. In such a sum each counts as positive where it favours this order. The model fades them out between 12 and 24 Å, and each sum is of the faded ones, though the chief couplings are given whole. In the model, parallel spins lie 12 meV per spin above this order, with the structure held.", "In the model this order is stable against every small turn, so no spiral, canting or other order lies lower.", "Moments this small change their size as they turn, which the model leaves out, so the temperatures may be wrong by a factor of two or more. Couplings that oppose this order cancel 37% of those that favour it. The Monte Carlo's figure is sensitive to errors in that share.", "The magnons are from linear spin-wave theory without anisotropy. The higher magnons would be broadened by the electrons' spin flips. The model holds these small moments at a fixed size, so its magnons may be far off.", "The response is on a k-mesh of 2,023 points, with a smearing of 0.1 eV.", "A metal's distant couplings converge slowly. In our test on 142 metals of up to 16 atoms, by the force theorem, a k-mesh 1.5 times as fine, with the couplings faded out by 36 Å, changed the mean-field temperature by a median 1%. It changed those stiffnesses and magnon speeds that we would give as values by a median 3%, and one in ten by over 14%, and it reversed the order's stability against small turns in 9 of the metals."]}, "run_times": {"this_property": ["r²SCAN single point (4 atoms, 256 k-points, spin-polarised, light settings): 7 s on 4 vCPUs (AMD EPYC).", "r²SCAN single point with exchange couplings (4 atoms, 2,023 k-points, spin-polarised): 22 min on 4 vCPUs (Intel Xeon).", "UppASD, classical Heisenberg Monte Carlo temperature scan with the model's ground state and spin waves (2 spins and 1,936 couplings per cell, supercells of some thousands of spins): 8.2 min on 4 vCPUs (AMD EPYC).", "Together these used 2.0 vCPU-hours."]}}